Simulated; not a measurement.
{"formula": "Ca2Rh4GeAs3", "space_group": "P-4m2", "property": "Bader charges", "method": {"name": "r²SCAN, with Bader's analysis of the density", "program": "our DFT code", "known_error": "In our tests on over 100 crystals, our DFT code's and VASP's mean charges of an element differed by 0.01 e in the median, and by about 0.3 e at most, in perchlorates, where our DFT code's match a calculation with all the electrons."}, "notes": ["Sites are numbered by element in the order of the structure's list, and are given only where an element's atoms differ by 0.05 e or more.", "A Bader charge is not an oxidation state: in a salt it's usually smaller, and in an alloy it also counts how the atoms share the space.", "Our own script averages the atoms' charges, and gives any maximum of the density on a bond between two like atoms of a non-metal or metalloid to those atoms.", "Electrons between the atoms, as in an electride, count as an atom's unless the density has a maximum there."], "structure": {"cell": {"a": 4.171, "c": 10.195}, "sites": [["Ca", "2g", 0, 0.5, 0.2539], ["Rh", "1a", 0, 0, 0], ["Rh", "1b", 0.5, 0.5, 0], ["Rh", "2g", 0, 0.5, 0.6272], ["Ge", "1c", 0.5, 0.5, 0.5], ["As", "1d", 0, 0, 0.5], ["As", "2g", 0, 0.5, 0.8649]], "relaxed_in": "r²SCAN", "starting_structure": "a calculated one from the Alexandria database"}, "values": {"mean_charges_e": {"Ca": 1.42, "Rh": -0.56, "Ge": 0.22, "As": -0.28}, "charges_of_unlike_sites_e": {"Rh1": -0.34, "Rh2": -0.34, "Rh3": -0.77, "As1": -0.21, "As2": -0.32}, "mean_basin_volumes_Å3": {"Ca": 13.2, "Rh": 19.6, "Ge": 16.1, "As": 18.9}}, "ground_state": {"method": "r²SCAN", "program": "our DFT code", "energy_above_hull_meV_per_atom": 46, "magnetic_order": "none"}, "run_times": {"this_property": ["Our DFT code, r²SCAN single point with Bader charges (10 atoms, 486 k-points): 44 s on 4 vCPUs (AMD EPYC)."]}}